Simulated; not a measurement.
{"formula": "EuTiO3", "space_group": "Pm-3m", "property": "relaxed structure and ground state", "method": {"name": "rev-vdW-DF2", "program": "VASP 6.6.1", "in_general": "The crystal is relaxed with density functional theory in VASP, a plane-wave PAW code, using rev-vdW-DF2, a nonlocal van der Waals functional, with spin. DFT starts from a learned potential's guess (PET-MAD or PET-OMat) where that lies near the starting structure, and from the starting structure too where the guess goes far. A few collinear magnetic orders are tried wherever a moment survives, and the relaxation keeps the starting symmetry unless such an order lowers it. All this is at 0 K, for perfectly ordered crystals, without zero-point energy, spin–orbit coupling or a Hubbard U. VASP gives the energies, forces and stresses, and our own optimiser moves the atoms and the cell, with the stress corrected for the finite cutoff.", "caveats": ["The ground state's runs didn't search the filling of the open d or f shell, so a state of lower energy, perhaps with a gap, may have been missed."]}, "caution": "Some of these results are doubtful; see the notes after them.", "structure": {"cell": {"a": 3.901}, "sites": [["Eu", "1a", 0, 0, 0], ["Ti", "1b", 0.5, 0.5, 0.5], ["O", "3c", 0, 0.5, 0.5]], "relaxed_in": "rev-vdW-DF2", "starting_structure": "a measured one from the Crystallography Open Database", "before_relaxation": {"space_group": "Pm-3m", "cell": {"a": 3.905}, "sites": [["Eu", "1a", 0, 0, 0], ["Ti", "1b", 0.5, 0.5, 0.5], ["O", "3c", 0, 0.5, 0.5]]}}, "values": {"volume_Å3_per_atom": 11.88, "density_g_per_cm3": 6.93, "formation_energy_eV_per_atom": -3.365, "band_gap_eV": 0.0, "magnetic_order": "antiferromagnetic", "net_spin_moment_μB_per_formula_unit": 0.0, "largest_atomic_spin_moment_μB": 6.61}, "measured": ["Measured at an unlisted temperature: a = 3.905 Å (Brous et al., Acta Crystallographica 6, 67, 1953; COD 2310755). The relaxed volume is 0.3% smaller."], "notes_on_the_results": {"notes": ["Relaxed EuTiO₃: space group Pm-3m, 5 atoms in the primitive cell, 11.88 Å³ per atom, 6.93 g/cm³", "Neighbours: Eu has 12 O at 2.76 Å [EuO₁₂ cuboctahedron]. Ti has 6 O at 1.95 Å [TiO₆ octahedron]. O has 2 Ti at 1.95 Å (180° apart) and 4 Eu at 2.76 Å. The shortest Eu–Ti distance is 3.38 Å, Eu–Eu 3.90 Å and Ti–Ti 3.90 Å.", "Formation energy: −3.365 eV per atom, from bcc Eu (space group Im-3m, antiferromagnetic in rev-vdW-DF2), ω-Ti (space group P6/mmm; rev-vdW-DF2 puts this form 11 meV per atom lower than hcp Ti) and O₂ molecules.", "Magnetism: undecided, since the lowest states are too close to rank with confidence. One has a net moment of 6.9 μB per formula unit, and the results here are for another, which is antiferromagnetic, with no net moment. Spins are opposed in all of the Eu–Eu pairs at 3.90 Å and in none at 5.52 Å. The spins form alternating (111) layers, 2.3 Å apart. The pairs that O bridges at over 140° are Eu–O–Eu at 5.52 Å (180°), all parallel. The moments within atomic spheres, whose radii are about 0.4 of each atom's shortest bond and so grow with it, are Eu ±6.61 μB.", "This is the lowest state found from 16 collinear starts. On the structure relaxed from parallel spins, rougher runs with fewer k-points give the states these energies in meV per Eu, by the share of Eu–Eu pairs that are opposed: this order (all at 3.90 Å and none at 5.52 Å), −6.6; parallel, 0; 2/3 at 3.90 Å and 2/3 at 5.52 Å, +4.3; 1/3 at 3.90 Å and 2/3 at 5.52 Å, +6.2. With the full k-points, and relaxed only where that promised a gain, this state lies 5.9 meV per Eu below parallel spins. This order promised next to none, so its structure is the one to which the parallel start relaxed.", "Band gap (rev-vdW-DF2): none, as the valence and conduction bands overlap, by at least 0.04 eV. The density of states at the Fermi level, averaged over about 0.1 eV, is 0.56 per eV per atom. But rev-vdW-DF2 puts europium's filled 4f states too high, which often closes a gap. The electrons here nearly fill whole bands, so the real crystal may well be a semiconductor."], "on_the_method": {"caveats": ["The density of states at the Fermi level, averaged over about 0.1 eV, is 0.56 per eV per atom. But rev-vdW-DF2 puts europium's filled 4f states too high, which often closes a gap."]}}, "run_times": {"this_calculation": ["VASP, rev-vdW-DF2 single point, 22 runs (spin-polarised): from 23 s (5 atoms, 128 k-points, light settings) to 2.9 min (10 atoms, 7×7×7 k-mesh) on 16 vCPUs, summing to 19 min.", "VASP, rev-vdW-DF2 single point, 3 runs (20 atoms, 64 k-points, spin-polarised, light settings): 2.1 to 3.0 min each on 32 vCPUs, summing to 7.5 min.", "The learned potential PET-OMat, finite-difference Hessian to precondition DFT's relaxation (5 atoms): 10 s on 4 vCPUs (Intel Xeon).", "VASP, rev-vdW-DF2 relaxation (5 atoms, 500 k-points, spin-polarised, 3 steps): 2.4 min on 16 vCPUs (Intel Xeon).", "VASP, rev-vdW-DF2 single point with band energies (10 atoms, 7×7×7 k-mesh, bands at 45 k-points, spin-polarised): 4.6 min on 16 vCPUs (Intel Xeon).", "Together these used 11 vCPU-hours."]}}